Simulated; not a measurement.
{"series": "Permittivity and gap: perovskite SrTiO₃ with 1 M for Ti in 4 formula units, as a (111) film clamped to the lattice of SrRuO₃", "what_changes": "M", "about": "These values are gathered from the members' own records, and the series may have further members that aren't given here. A pair of members is compared in the methods that have both. The methods disagree on it if two put it in opposite orders, each by more than any stated margin, and it's otherwise too close to tell if one is within that margin. Signs are counted likewise. A percentage is null where the mean size is within the margin. Agreement between methods doesn't show that they're right.", "quantities": [{"quantity": "1000 over the static permittivity normal to the film", "methods_and_checks": ["DFT in VASP at 0 K, in small ordered cells, from structures that the learned potential PET-MAD proposed. Each functional has its own relaxations. A ferroelectric cell's permittivity is that of one frozen domain. So a dopant or strain that makes it more polar can lower it here, and yet raise it at room temperature, by bringing the Curie point nearer. No such permittivity has a check against measurements. Of the checks against measurements that bear on such cells, r²SCAN+rVV10 passed 2 and missed 4, as the members' records say. It missed the check of changes with doping and alloying. A doped cell is one arrangement in one shape of cell, either of which can decide the sign of a change. Undoped SrTiO₃ is slightly ferroelectric here in r²SCAN+rVV10 and PBEsol, but not in the LDA, so a change that undoes this can raise its permittivity. The real crystal isn't polar even when cold, because of its ions' quantum motion, which is left out here."], "members": [{"member": "Hf", "note": "By formal charges, its ions' shifts give a polarisation in µC/cm² of 7.8 in r²SCAN+rVV10, 9.9 in PBEsol and 6.8 in the LDA. Its own record lists a doubt.", "r²SCAN+rVV10": 1.9, "PBEsol": 6.8, "LDA": 4.7}, {"member": "Zr", "note": "By formal charges, its ions' shifts give a polarisation in µC/cm² of 8.8 in r²SCAN+rVV10, 10.9 in PBEsol and 7.6 in the LDA. Its own record lists a doubt.", "r²SCAN+rVV10": 3.0, "PBEsol": 7.8, "LDA": 4.0}], "agreement": {"margin": 0.3, "all methods": {"on_each_member's_sign": {"agree": 2, "disagree": 0}, "on_each_pair's_order": {"agree": 0, "disagree": 1}}, "PBEsol against r²SCAN+rVV10": {"on_each_member's_sign": {"agree": 2, "disagree": 0}, "on_each_pair's_order": {"agree": 1, "disagree": 0}, "mean_difference": 4.85, "mean_absolute_difference_as_percent_of_the_mean_size": 198.0, "mean_absolute_difference_in_changes_between_members_as_percent_of_their_mean_size": 9.1}, "LDA against r²SCAN+rVV10": {"on_each_member's_sign": {"agree": 2, "disagree": 0}, "on_each_pair's_order": {"agree": 0, "disagree": 1}, "mean_difference": 1.9, "mean_absolute_difference_as_percent_of_the_mean_size": 77.6, "mean_absolute_difference_in_changes_between_members_as_percent_of_their_mean_size": 163.6}}}, {"quantity": "1000 over the mean static permittivity", "methods_and_checks": ["DFT in VASP at 0 K, in small ordered cells, from structures that the learned potential PET-MAD proposed. Each functional has its own relaxations. A ferroelectric cell's permittivity is that of one frozen domain. So a dopant or strain that makes it more polar can lower it here, and yet raise it at room temperature, by bringing the Curie point nearer. No such permittivity has a check against measurements. Of the checks against measurements that bear on such cells, r²SCAN+rVV10 passed 2 and missed 4, as the members' records say. It missed the check of changes with doping and alloying. A doped cell is one arrangement in one shape of cell, either of which can decide the sign of a change. Undoped SrTiO₃ is slightly ferroelectric here in r²SCAN+rVV10 and PBEsol, but not in the LDA, so a change that undoes this can raise its permittivity. The real crystal isn't polar even when cold, because of its ions' quantum motion, which is left out here."], "members": [{"member": "Hf", "note": "By formal charges, its ions' shifts give a polarisation in µC/cm² of 7.8 in r²SCAN+rVV10, 9.9 in PBEsol and 6.8 in the LDA. Its own record lists a doubt.", "r²SCAN+rVV10": 2.5, "PBEsol": 7.3, "LDA": 5.4}, {"member": "Zr", "note": "By formal charges, its ions' shifts give a polarisation in µC/cm² of 8.8 in r²SCAN+rVV10, 10.9 in PBEsol and 7.6 in the LDA. Its own record lists a doubt.", "r²SCAN+rVV10": 3.8, "PBEsol": 8.4, "LDA": 4.8}], "agreement": {"margin": 0.3, "all methods": {"on_each_member's_sign": {"agree": 2, "disagree": 0}, "on_each_pair's_order": {"agree": 0, "disagree": 1}}, "PBEsol against r²SCAN+rVV10": {"on_each_member's_sign": {"agree": 2, "disagree": 0}, "on_each_pair's_order": {"agree": 1, "disagree": 0}, "mean_difference": 4.7, "mean_absolute_difference_as_percent_of_the_mean_size": 149.2, "mean_absolute_difference_in_changes_between_members_as_percent_of_their_mean_size": 15.4}, "LDA against r²SCAN+rVV10": {"on_each_member's_sign": {"agree": 2, "disagree": 0}, "on_each_pair's_order": {"agree": 0, "disagree": 1}, "mean_difference": 1.95, "mean_absolute_difference_as_percent_of_the_mean_size": 61.9, "mean_absolute_difference_in_changes_between_members_as_percent_of_their_mean_size": 146.2}}}, {"quantity": "the permittivity between fields of ±1 MV/cm normal to the film", "methods_and_checks": ["DFT in VASP at 0 K, in small ordered cells, from structures that the learned potential PET-MAD proposed. Each functional has its own relaxations. Of the checks against measurements that bear on such cells, r²SCAN+rVV10 passed none and missed 1, as the members' records say. A doped cell is one arrangement in one shape of cell, either of which can decide the sign of a change."], "members": [{"member": "Hf", "note": "The field switches it in every functional. Its own record lists a doubt.", "r²SCAN+rVV10": 147.0, "PBEsol": 157.0, "LDA": 177.0}, {"member": "Zr", "note": "The field switches it in r²SCAN+rVV10 and PBEsol. Its own record lists a doubt.", "r²SCAN+rVV10": 153.0, "PBEsol": 165.0, "LDA": 136.0}], "agreement": {"margin": 4.4, "all methods": {"on_each_member's_sign": {"agree": 2, "disagree": 0}, "on_each_pair's_order": {"agree": 0, "disagree": 1}}, "PBEsol against r²SCAN+rVV10": {"on_each_member's_sign": {"agree": 2, "disagree": 0}, "on_each_pair's_order": {"agree": 1, "disagree": 0}, "mean_difference": 11.0, "mean_absolute_difference_as_percent_of_the_mean_size": 7.3, "mean_absolute_difference_in_changes_between_members_as_percent_of_their_mean_size": 33.3}, "LDA against r²SCAN+rVV10": {"on_each_member's_sign": {"agree": 2, "disagree": 0}, "on_each_pair's_order": {"agree": 0, "disagree": 1}, "mean_difference": 6.5, "mean_absolute_difference_as_percent_of_the_mean_size": 15.7, "mean_absolute_difference_in_changes_between_members_as_percent_of_their_mean_size": 783.3}}}, {"quantity": "the gap, in eV", "methods_and_checks": ["DFT in VASP at 0 K, in small ordered cells, from structures that the learned potential PET-MAD proposed. Each functional has its own relaxations, but for the hybrids and any G₀W₀, which are on the r²SCAN+rVV10 structures. Of the checks against measurements that bear on such cells, HSE06 passed 1 and missed none, as the members' records say. A doped cell is one arrangement in one shape of cell, either of which can decide the sign of a change."], "members": [{"member": "Hf", "note": "Its own record lists a doubt.", "r²SCAN+rVV10": 2.49, "PBEsol": 2.18, "LDA": 2.09, "HSE06": 3.63, "dielectric-dependent hybrid": 3.7}, {"member": "Zr", "note": "Its own record lists a doubt.", "r²SCAN+rVV10": 2.52, "PBEsol": 2.22, "LDA": 2.1, "HSE06": 3.66, "dielectric-dependent hybrid": 3.72}], "agreement": {"margin": 0.02, "all methods": {"on_each_member's_sign": {"agree": 2, "disagree": 0}, "on_each_pair's_order": {"agree": 0, "disagree": 0, "too_close_to_tell": 1}}, "PBEsol against r²SCAN+rVV10": {"on_each_member's_sign": {"agree": 2, "disagree": 0}, "on_each_pair's_order": {"agree": 1, "disagree": 0}, "mean_difference": -0.305, "mean_absolute_difference_as_percent_of_the_mean_size": 12.2, "mean_absolute_difference_in_changes_between_members_as_percent_of_their_mean_size": 33.3}, "LDA against r²SCAN+rVV10": {"on_each_member's_sign": {"agree": 2, "disagree": 0}, "on_each_pair's_order": {"agree": 0, "disagree": 0, "too_close_to_tell": 1}, "mean_difference": -0.41, "mean_absolute_difference_as_percent_of_the_mean_size": 16.4, "mean_absolute_difference_in_changes_between_members_as_percent_of_their_mean_size": 66.7}, "HSE06 against r²SCAN+rVV10": {"on_each_member's_sign": {"agree": 2, "disagree": 0}, "on_each_pair's_order": {"agree": 1, "disagree": 0}, "mean_difference": 1.14, "mean_absolute_difference_as_percent_of_the_mean_size": 45.5, "mean_absolute_difference_in_changes_between_members_as_percent_of_their_mean_size": 0.0}, "dielectric-dependent hybrid against r²SCAN+rVV10": {"on_each_member's_sign": {"agree": 2, "disagree": 0}, "on_each_pair's_order": {"agree": 0, "disagree": 0, "too_close_to_tell": 1}, "mean_difference": 1.21, "mean_absolute_difference_as_percent_of_the_mean_size": 48.1, "mean_absolute_difference_in_changes_between_members_as_percent_of_their_mean_size": 33.3}}}]}